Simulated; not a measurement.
{"series": "recombinative desorption, as the reaction changes (crystal: Si; face: (001)-2×1; cover of the other sites: none; site: the two atoms of one dimer; a guest atom: with one As atom just under the site)", "what_changes": "the reaction", "about": "These values are gathered from the members' own records, and the series may have further members that aren't given here. A pair of members is compared in the methods that have both. The methods disagree on it if two put it in opposite orders, each by more than any stated margin, and it's otherwise too close to tell if one is within that margin. Signs are counted likewise. A percentage is null where the mean size is within the margin. Agreement between methods doesn't show that they're right.", "quantities": [{"quantity": "the largest rise on the whole way from the reactants to the products, any desorption included, in eV", "methods_and_checks": ["Plane-wave PAW DFT on slabs in the DFT code, with no zero-point terms. A learned potential proposed the structures, r²SCAN+rVV10 converged them, and any other method is a single point on those. This sort of step missed our check against measurements. Against 6 measured barriers to the desorption of H₂ from Si, Ge and diamond, and of HCl and HBr from Ge, with zero-point terms added and the lowest of our mechanisms for each, r²SCAN+rVV10 was off by 0.33 eV on average (15% of their mean size), and too high in 4. On the same structures the error was 0.34 eV (15%) in HSE06-D3(BJ), 0.43 eV (19%) in rev-vdW-DF2, 0.49 eV (21%) in RPBE. Of 8 differences over 0.3 eV between those cases, r²SCAN+rVV10 had the right sign in 8, and was off by 0.63 eV (39%) on average. Most of the references rest on desorption peaks with an assumed prefactor, and are uncertain by about 15%. The largest misses, on diamond, are each for one mechanism. RPBE has no dispersion term, so can put a state that dispersion binds, as it does a large adsorbed molecule, far too high. The methods' agreement is therefore also counted without it."], "members": [{"member": "Cl* + H* → HCl(g), at the two atoms of one dimer (Si–Cl and Si–H)", "note": "No saddle was found. Its own record lists a doubt. The program warned of one of its states in HSE06-D3(BJ).", "r²SCAN+rVV10": 2.98, "HSE06-D3(BJ)": 2.94, "rev-vdW-DF2": 2.65, "RPBE": 2.32}, {"member": "H* + H* → H₂(g), at the two atoms of one dimer (Si–H and Si–H)", "r²SCAN+rVV10": 2.64, "HSE06-D3(BJ)": 2.6, "rev-vdW-DF2": 2.45, "RPBE": 2.47}], "agreement": {"margin": 0.03, "all methods but RPBE": {"on_each_member's_sign": {"agree": 2, "disagree": 0}, "on_each_pair's_order": {"agree": 1, "disagree": 0}}, "all methods": {"on_each_member's_sign": {"agree": 2, "disagree": 0}, "on_each_pair's_order": {"agree": 0, "disagree": 1}}, "HSE06-D3(BJ) against r²SCAN+rVV10": {"on_each_member's_sign": {"agree": 2, "disagree": 0}, "on_each_pair's_order": {"agree": 1, "disagree": 0}, "mean_difference": -0.04, "mean_absolute_difference_as_percent_of_the_mean_size": 1.4, "mean_absolute_difference_in_changes_between_members_as_percent_of_their_mean_size": 0.0}, "rev-vdW-DF2 against r²SCAN+rVV10": {"on_each_member's_sign": {"agree": 2, "disagree": 0}, "on_each_pair's_order": {"agree": 1, "disagree": 0}, "mean_difference": -0.26, "mean_absolute_difference_as_percent_of_the_mean_size": 9.3, "mean_absolute_difference_in_changes_between_members_as_percent_of_their_mean_size": 41.2}, "RPBE against r²SCAN+rVV10": {"on_each_member's_sign": {"agree": 2, "disagree": 0}, "on_each_pair's_order": {"agree": 0, "disagree": 1}, "mean_difference": -0.415, "mean_absolute_difference_as_percent_of_the_mean_size": 14.8, "mean_absolute_difference_in_changes_between_members_as_percent_of_their_mean_size": 144.1}}}, {"quantity": "the reaction energy, in eV", "methods_and_checks": ["Plane-wave PAW DFT on slabs in the DFT code, with no zero-point terms. A learned potential proposed the structures, r²SCAN+rVV10 converged them, and any other method is a single point on those. This sort of step missed our check against measurements. Against 6 measured barriers to the desorption of H₂ from Si, Ge and diamond, and of HCl and HBr from Ge, with zero-point terms added and the lowest of our mechanisms for each, r²SCAN+rVV10 was off by 0.33 eV on average (15% of their mean size), and too high in 4. On the same structures the error was 0.34 eV (15%) in HSE06-D3(BJ), 0.43 eV (19%) in rev-vdW-DF2, 0.49 eV (21%) in RPBE. Of 8 differences over 0.3 eV between those cases, r²SCAN+rVV10 had the right sign in 8, and was off by 0.63 eV (39%) on average. Most of the references rest on desorption peaks with an assumed prefactor, and are uncertain by about 15%. The largest misses, on diamond, are each for one mechanism. RPBE has no dispersion term, so can put a state that dispersion binds, as it does a large adsorbed molecule, far too high. The methods' agreement is therefore also counted without it."], "members": [{"member": "Cl* + H* → HCl(g), at the two atoms of one dimer (Si–Cl and Si–H)", "note": "Its own record lists a doubt. The program warned of one of its states in HSE06-D3(BJ).", "r²SCAN+rVV10": 2.98, "HSE06-D3(BJ)": 2.94, "rev-vdW-DF2": 2.65, "RPBE": 2.32}, {"member": "H* + H* → H₂(g), at the two atoms of one dimer (Si–H and Si–H)", "note": "The program warned of one of its states in HSE06-D3(BJ).", "r²SCAN+rVV10": 2.14, "HSE06-D3(BJ)": 2.13, "rev-vdW-DF2": 1.82, "RPBE": 1.69}], "agreement": {"margin": 0.03, "all methods but RPBE": {"on_each_member's_sign": {"agree": 2, "disagree": 0}, "on_each_pair's_order": {"agree": 1, "disagree": 0}}, "all methods": {"on_each_member's_sign": {"agree": 2, "disagree": 0}, "on_each_pair's_order": {"agree": 1, "disagree": 0}}, "HSE06-D3(BJ) against r²SCAN+rVV10": {"on_each_member's_sign": {"agree": 2, "disagree": 0}, "on_each_pair's_order": {"agree": 1, "disagree": 0}, "mean_difference": -0.025, "mean_absolute_difference_as_percent_of_the_mean_size": 1.0, "mean_absolute_difference_in_changes_between_members_as_percent_of_their_mean_size": 3.6}, "rev-vdW-DF2 against r²SCAN+rVV10": {"on_each_member's_sign": {"agree": 2, "disagree": 0}, "on_each_pair's_order": {"agree": 1, "disagree": 0}, "mean_difference": -0.325, "mean_absolute_difference_as_percent_of_the_mean_size": 12.7, "mean_absolute_difference_in_changes_between_members_as_percent_of_their_mean_size": 1.2}, "RPBE against r²SCAN+rVV10": {"on_each_member's_sign": {"agree": 2, "disagree": 0}, "on_each_pair's_order": {"agree": 1, "disagree": 0}, "mean_difference": -0.555, "mean_absolute_difference_as_percent_of_the_mean_size": 21.7, "mean_absolute_difference_in_changes_between_members_as_percent_of_their_mean_size": 25.0}}}]}